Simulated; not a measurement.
{"formula": "LiZnNbO4", "space_group": "P4_322", "property": "phonon spectrum", "method": {"name": "harmonic phonons by finite displacements in r²SCAN", "program": "The DFT code for the forces and phonopy 4.13 for the interpolation, with our own scripts for the force constants and sums", "known_error": "In our tests of r²SCAN on insulators without moments, the highest optical frequency at Γ, without any longitudinal shift, was typically 1.3% from the measured one (91 crystals) and the entropy at 298 K 1.2% (62), with nine in ten within about 6 and 4%, but one soft polar mode was 30% too low."}, "notes": ["The force constants are from frozen waves at 6 distinct wavevectors, on a superlattice that is at least 12 Å across.", "The LO–TO splitting is from Born charges and ε∞ found by perturbation theory with r²SCAN.", "The optical frequencies at Γ are without the shift of the longitudinal modes.", "The sums over the modes are given whether or not the crystal survives to each temperature, and leave out anharmonicity and thermal expansion.", "An instability between the calculated wavevectors could be missed, as could a weak one to a uniform strain.", "The Debye temperature is that of a Debye spectrum with the same mean frequency, and can lie far from the usual one, which rests on the sound waves.", "The dispersion's lines are in the reciprocal axes of the conventional cell, and run from Γ up to the wave that doubles the primitive cell. A point with * is interpolated, which is least sure for the lowest branches, and can make a real mode imaginary. At ζ = 0 the longitudinal modes have their shift for that direction.", "The remaining notes are on the crystal's structure and ground state.", "In a wide-gap oxide of Ti, V, Nb, Ta, Mo or W, the gap in r²SCAN is typically 0 to 15% below the measured edge of absorption, by our tests."], "structure": {"cell": {"a": 6.075, "c": 8.356}, "sites": [["Li", "4a", 0, 0.2153, 0], ["Zn", "4c", 0.2589, 0.2589, 0.625], ["Nb", "4b", 0.5, 0.2128, 0], ["O", "8d", 0.0163, 0.2631, 0.2529], ["O", "8d", 0.2657, 0.4816, 0.0159]], "relaxed_in": "r²SCAN", "starting_structure": "a measured one from the Crystallography Open Database"}, "values": {"has_imaginary_modes": false, "highest_frequency_cm-1": 835, "optical_frequencies_at_gamma_cm-1": [90, 90, 102, 117, 120, 120, 121, 134, 135, 135, 152, 153, 153, 167, 167, 169, 190, 196, 205, 205, 220, 231, 231, 240, 243, 246, 246, 253, 267, 267, 275, 275, 276, 288, 295, 296, 296, 300, 316, 323, 323, 330, 343, 380, 380, 384, 401, 401, 409, 411, 431, 438, 438, 444, 444, 448, 453, 462, 476, 476, 479, 492, 503, 503, 520, 524, 572, 599, 599, 613, 649, 649, 656, 679, 718, 718, 727, 759, 792, 792, 810], "highest_longitudinal_frequency_at_gamma_cm-1": 835, "frequencies_at_zone_boundary_cm-1": {"X": [61, 71, 78, 95, 100, 109, 111, 125, 134, 134, 137, 142, 156, 157, 165, 169, 170, 171, 172, 186, 198, 198, 210, 220, 222, 223, 239, 239, 242, 244, 254, 261, 269, 272, 276, 280, 294, 296, 308, 316, 318, 318, 331, 331, 337, 361, 373, 376, 376, 389, 411, 414, 419, 428, 433, 438, 443, 445, 446, 455, 459, 464, 486, 496, 502, 506, 509, 516, 526, 589, 596, 604, 618, 624, 655, 677, 701, 701, 751, 757, 777, 781, 819, 830], "Z": [66, 66, 69, 69, 100, 100, 105, 105, 120, 120, 127, 127, 138, 138, 158, 158, 163, 163, 189, 189, 212, 212, 215, 215, 217, 217, 239, 239, 251, 251, 259, 259, 269, 269, 282, 282, 291, 291, 293, 293, 310, 310, 328, 328, 361, 361, 387, 387, 401, 401, 403, 403, 432, 432, 434, 434, 445, 445, 448, 448, 467, 467, 486, 486, 487, 487, 515, 515, 566, 566, 631, 631, 642, 642, 658, 658, 719, 719, 738, 738, 772, 772, 806, 806], "R": [68, 68, 74, 74, 96, 96, 110, 110, 136, 136, 142, 142, 152, 152, 164, 164, 177, 177, 182, 182, 205, 205, 221, 221, 222, 222, 237, 237, 248, 248, 263, 263, 269, 269, 277, 277, 291, 291, 301, 301, 314, 314, 324, 324, 361, 361, 371, 371, 384, 384, 405, 405, 426, 426, 434, 434, 445, 445, 453, 453, 469, 469, 491, 491, 494, 494, 509, 509, 571, 571, 588, 588, 635, 635, 667, 667, 700, 700, 754, 754, 781, 781, 822, 822], "M": [84, 101, 102, 102, 106, 106, 113, 115, 139, 141, 141, 146, 151, 163, 163, 173, 173, 175, 175, 177, 191, 212, 215, 215, 232, 235, 235, 245, 260, 263, 268, 268, 272, 275, 275, 279, 295, 295, 296, 317, 322, 331, 331, 338, 340, 350, 369, 369, 372, 405, 405, 405, 427, 428, 428, 440, 441, 441, 442, 445, 469, 475, 475, 477, 496, 512, 525, 536, 536, 585, 585, 617, 617, 617, 633, 652, 705, 725, 725, 753, 791, 791, 794, 827], "A": [93, 93, 93, 93, 118, 118, 119, 119, 130, 130, 142, 142, 158, 158, 164, 164, 172, 172, 194, 194, 197, 197, 225, 225, 234, 234, 235, 235, 245, 245, 253, 253, 280, 280, 289, 289, 291, 291, 294, 294, 328, 328, 335, 335, 352, 352, 372, 372, 388, 388, 402, 402, 418, 418, 439, 439, 442, 442, 453, 453, 465, 465, 471, 471, 497, 497, 533, 533, 554, 554, 601, 601, 620, 620, 666, 666, 693, 693, 757, 757, 782, 782, 815, 815]}, "dispersion_cm-1": {"(ζ, 0, 0)": {"ζ = 0": [0, 0, 0, 90, 90, 102, 117, 120, 120, 121, 134, 135, 135, 152, 153, 153, 167, 169, 174, 190, 196, 205, 205, 220, 231, 240, 243, 245, 247, 247, 253, 267, 267, 275, 276, 282, 288, 295, 296, 300, 315, 322, 323, 330, 330, 343, 380, 381, 384, 401, 409, 411, 418, 431, 438, 444, 444, 448, 453, 462, 467, 476, 479, 492, 494, 503, 520, 524, 524, 572, 599, 601, 613, 649, 656, 679, 703, 718, 727, 759, 760, 792, 810, 835], "ζ = 1/4*": [32, 51, 84, 88, 101, 103, 105, 112, 131, 131, 140, 142, 145, 149, 152, 159, 166, 174, 179, 188, 195, 204, 210, 218, 220, 229, 240, 240, 244, 247, 262, 264, 268, 270, 279, 282, 287, 297, 306, 312, 317, 320, 322, 329, 334, 353, 376, 379, 386, 386, 412, 414, 415, 434, 436, 438, 444, 447, 453, 457, 466, 467, 486, 489, 500, 500, 516, 522, 525, 575, 598, 605, 618, 638, 651, 678, 702, 709, 738, 756, 772, 788, 814, 834], "ζ = 1/2": [61, 71, 78, 95, 100, 109, 111, 125, 134, 134, 137, 142, 156, 157, 165, 169, 170, 171, 172, 186, 198, 198, 210, 220, 222, 223, 239, 239, 242, 244, 254, 261, 269, 272, 276, 280, 294, 296, 308, 316, 318, 318, 331, 331, 337, 361, 373, 376, 376, 389, 411, 414, 419, 428, 433, 438, 443, 445, 446, 455, 459, 464, 486, 496, 502, 506, 509, 516, 526, 589, 596, 604, 618, 624, 655, 677, 701, 701, 751, 757, 777, 781, 819, 830]}, "(ζ, ζ, 0)": {"ζ = 0": [0, 0, 0, 90, 90, 102, 117, 120, 120, 121, 134, 135, 135, 152, 153, 153, 167, 169, 174, 190, 196, 205, 205, 220, 231, 240, 243, 245, 247, 247, 253, 267, 267, 275, 276, 282, 288, 295, 296, 300, 315, 322, 323, 330, 330, 343, 380, 381, 384, 401, 409, 411, 418, 431, 438, 444, 444, 448, 453, 462, 467, 476, 479, 492, 494, 503, 520, 524, 524, 572, 599, 601, 613, 649, 656, 679, 703, 718, 727, 759, 760, 792, 810, 835], "ζ = 1/4*": [67, 72, 93, 96, 101, 104, 109, 115, 130, 136, 139, 141, 146, 152, 155, 155, 171, 177, 179, 186, 198, 201, 216, 217, 224, 226, 230, 246, 246, 255, 261, 269, 271, 271, 279, 282, 290, 304, 306, 308, 316, 319, 324, 332, 334, 356, 374, 376, 379, 392, 405, 416, 420, 424, 436, 439, 439, 448, 448, 455, 466, 473, 487, 491, 496, 502, 507, 526, 535, 575, 599, 607, 623, 628, 640, 672, 702, 716, 730, 772, 775, 779, 812, 831], "ζ = 1/2": [84, 101, 102, 102, 106, 106, 113, 115, 139, 141, 141, 146, 151, 163, 163, 173, 173, 175, 175, 177, 191, 212, 215, 215, 232, 235, 235, 245, 260, 263, 268, 268, 272, 275, 275, 279, 295, 295, 296, 317, 322, 331, 331, 338, 340, 350, 369, 369, 372, 405, 405, 405, 427, 428, 428, 440, 441, 441, 442, 445, 469, 475, 475, 477, 496, 512, 525, 536, 536, 585, 585, 617, 617, 617, 633, 652, 705, 725, 725, 753, 791, 791, 794, 827]}, "(0, 0, ζ)": {"ζ = 0": [0, 0, 0, 90, 91, 102, 117, 120, 120, 127, 134, 135, 135, 152, 153, 153, 167, 167, 171, 190, 205, 205, 219, 220, 231, 231, 240, 243, 246, 246, 253, 267, 267, 275, 275, 280, 288, 295, 296, 296, 308, 315, 323, 323, 343, 380, 380, 384, 395, 401, 401, 409, 426, 432, 438, 438, 444, 444, 448, 453, 462, 476, 476, 479, 492, 503, 503, 520, 572, 599, 599, 613, 649, 649, 656, 662, 718, 718, 727, 750, 759, 792, 792, 810], "ζ = 1/4*": [37, 38, 56, 83, 87, 101, 107, 117, 122, 129, 130, 130, 138, 145, 155, 157, 160, 168, 176, 194, 209, 210, 218, 220, 220, 222, 235, 241, 249, 250, 258, 266, 271, 272, 275, 276, 290, 291, 299, 300, 301, 316, 322, 328, 350, 372, 385, 386, 399, 400, 401, 407, 425, 432, 435, 439, 444, 447, 447, 457, 460, 465, 482, 485, 489, 494, 510, 518, 568, 577, 620, 624, 641, 653, 654, 661, 715, 724, 726, 747, 763, 783, 800, 809], "ζ = 1/2": [66, 66, 69, 69, 100, 100, 105, 105, 120, 120, 127, 127, 138, 138, 158, 158, 163, 163, 189, 189, 212, 212, 215, 215, 217, 217, 239, 239, 251, 251, 259, 259, 269, 269, 282, 282, 291, 291, 293, 293, 310, 310, 328, 328, 361, 361, 387, 387, 401, 401, 403, 403, 432, 432, 434, 434, 445, 445, 448, 448, 467, 467, 486, 486, 487, 487, 515, 515, 566, 566, 631, 631, 642, 642, 658, 658, 719, 719, 738, 738, 772, 772, 806, 806]}}, "density_of_states": {"bin_width_cm-1": 50, "percent_of_modes": [0, 5, 10, 9, 10, 11, 7, 7, 10, 8, 3, 3, 4, 2, 3, 4, 2]}, "mean_frequency_cm-1": 363, "mean_frequency_by_element_cm-1": {"Li": 342, "Zn": 181, "Nb": 248, "O": 442}, "debye_temperature_of_the_mean_frequency_K": 696, "widest_gap_cm-1": 14, "branch_groups": [{"branches": 76, "range_cm-1": [0, 679], "kinetic_energy_percent": {"O": 54, "Zn": 16, "Li": 16, "Nb": 15}}, {"branches": 8, "range_cm-1": [693, 835], "kinetic_energy_percent": {"O": 91}}], "zero_point_energy_meV_per_atom": 67.5, "vibrational_free_energy_meV_per_atom": {"50 K": 67, "100 K": 66, "200 K": 58, "298 K": 42, "600 K": -42, "1000 K": -209}, "vibrational_entropy_J_per_K_mol_atoms": {"50 K": 1.0, "100 K": 4.3, "200 K": 12.0, "298 K": 18.8, "600 K": 33.8, "1000 K": 45.9}, "isochoric_heat_capacity_J_per_K_mol_atoms": {"50 K": 2.5, "100 K": 7.5, "200 K": 15.0, "298 K": 19.0, "600 K": 23.1, "1000 K": 24.2}, "isochoric_specific_heat_at_298_K_J_per_g_K": 0.58, "mean_on_site_force_constant_N_per_m": {"Li": 53, "Zn": 163, "Nb": 523, "O": 220}, "rms_displacement_along_one_axis_at_298_K_Å": {"Li": 0.125, "Zn": 0.082, "Nb": 0.07, "O": 0.084}, "rms_displacement_along_one_axis_at_0_K_Å": {"Li": 0.09, "Zn": 0.042, "Nb": 0.034, "O": 0.056}, "rms_displacement_by_axis_at_298_K_Å": {"Li": {"c": 0.128, "perpendicular to c": 0.124}, "Zn": {"c": 0.083, "perpendicular to c": 0.081}, "Nb": {"c": 0.07, "perpendicular to c": 0.07}, "O": {"c": 0.084, "perpendicular to c": 0.084}}}, "measured": ["Measured: highest zone-centre phonon 816.1 cm⁻¹ (powder, Raman at room temperature)."], "ground_state": {"method": "r²SCAN", "program": "dft", "energy_above_hull_meV_per_atom": 0, "magnetic_order": "none"}, "notes_on_the_results": {"notes": ["The zone's boundary is listed only where a wave doubles the cell. The softest mode there has 39% of its kinetic energy on Nb, 35% on Zn and 25% on O, and moves the atoms mostly perpendicular to c."]}, "run_times": {"this_property": ["r²SCAN single point (28 atoms, 64 k-points): 14 s on 4 vCPUs (AMD EPYC).", "r²SCAN single point, 100 runs: from 11 s (28 atoms, 64 k-points) to 34 s (56 atoms, 32 k-points) on 16 vCPUs, summing to 38 min.", "r²SCAN DFPT permittivity and Born charges with their ground state (28 atoms, 36 k-points, further k-points of its own for the field's response): 17 s on 16 vCPUs (AMD EPYC).", "phonopy, phonon spectrum and thermal properties from given force constants (28 atoms): 4 s on 4 vCPUs (AMD EPYC).", "phonopy, phonon density of states from given force constants (28 atoms): 2 s on 4 vCPUs (AMD EPYC).", "phonopy, phonon dispersion from given force constants (28 atoms): 2 s on 4 vCPUs (AMD EPYC).", "Together these used 10 vCPU-hours."]}}